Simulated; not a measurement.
{"formula": "BaVS3", "space_group": "Pnma", "property": "refractive index and optical absorption", "method": {"name": "r²SCAN by independent particles, moved to HSE06's gap, without excitons, local fields, phonons or spin–orbit coupling", "program": "dft", "known_error": "We have no test on magnets, and in our tests on 54 other crystals with direct gaps over 1.2 eV, it missed the refractive index measured below the gap by 3% on average."}, "notes": ["HSE06 can open a false gap in a magnetic chalcogenide, pnictide or intermetallic compound of V, Cr, Fe, Co or Ni that is really a metal, or make a real gap far too wide: in one of our tests three times the measured one.", "The onsets share the error of HSE06's gap. In our tests on 44 magnetic insulators of 3d metals, HSE06 missed the measured gap, mostly an edge of absorption, by 0.7 eV on average, and was usually too wide.", "Coordinates of k are in the reciprocal axes of the conventional cell.", "The remaining notes are on the crystal's structure and ground state.", "r²SCAN can choose the wrong magnetic order, or give one to a crystal that really has none."], "caution": "Some of these results are doubtful; see the notes after them.", "structure": {"cell": {"a": 5.89, "b": 6.78, "c": 11.882}, "sites": [["Ba", "4c", 0.2952, 0.25, 0.085], ["V", "4c", -0.0089, 0.25, 0.7953], ["S", "4c", 0.3145, 0.25, 0.5475], ["S", "8d", 0.2088, 0.5202, 0.3111]], "relaxed_in": "r²SCAN", "starting_structure": "a calculated one from the Open Quantum Materials Database"}, "values": {"refractive_index_at_long_wavelengths": 2.63, "electronic_permittivity": 6.91, "refractive_index_at_589_nm": 3.37, "refractive_index_at_589_nm_by_polarisation": {"along a": 3.77, "along b": 2.98, "along c": 3.32}, "birefringence_at_long_wavelengths": 0.266, "birefringence_at_589_nm": 0.794, "abbe_number": null, "onset_of_direct_absorption_at_1_per_μm_eV": 2.04, "onset_above_band_gap_eV": 0.01, "onset_of_direct_absorption_at_10_per_μm_eV": 2.15, "direct_absorption_at_589_nm_per_μm": 5.8, "efficiency_of_an_ideal_solar_cell_0.5_μm_thick_by_direct_absorption_percent": 21.7}, "ground_state": {"method": "r²SCAN", "program": "dft", "energy_above_hull_meV_per_atom": 9, "magnetic_order": "ferromagnetic", "kind_of_order_is_decided_in_this_method": false}, "notes_on_the_results": {"notes": ["Every transition is moved up by 1.17 eV, which makes the least direct gap 2.03 eV, as in HSE06. That is also its band gap.", "The transition across r²SCAN's least direct gap, at a point near k = (0, 0.4, 0), is weak: its Kane energy 2|p|²/m is 0.03 eV, as a mean over polarisations (0.05 along a, 0.04 along b and 0.00 along c). That is summed over the 2 transitions within about 0.03 eV of the lowest. The first transition at that point whose mean Kane energy is 1 eV or more lies 1.53 eV higher.", "The polarisations' onsets lie close together: their spread, from where one reaches 1 per μm to where all do, is 0.03 eV.", "Up to 9 eV, the mean ε₂, smoothed by 0.1 eV, has peaks of 4.0 at 2.3 eV, 8.3 at 4.3 eV and 7.1 at 5.7 eV.", "Light of 589 nm lies above the direct gap, so the index there is the real part of a complex one, which we haven't tested and which can change fast with the wavelength. The mean index doesn't rise from 656 nm to 486, where it is 2.99 and 2.47, so it has no Abbe number.", "Sunlight (AM1.5G) offers 14.0 mA/cm² above the band gap of 2.03 eV, of which a film 500 nm thick on a mirror, with no reflection at its front, absorbs 13.6. With only the radiative loss of a perfect absorber with that gap, a film's efficiency would be 21.7%. That is as uncertain as the absorption near the edge.", "The shift exceeds the gap that it corrects, so the strength of the absorption near the edge is uncertain. Where that absorption is strong, the index is uncertain too, even at long wavelengths. In a magnet one shift for all transitions is crude, and those within an ion's own shell, which colour many such crystals, are missing.", "The remaining notes are on the crystal's structure and ground state.", "The crystal's relaxation moved far from the starting structure.", "The magnetic order is undecided, since the lowest states are too close to rank with confidence.", "The gap depends on the order: in r²SCAN and on the same k-points, another state, with opposed spins and no net moment, has a gap that is 0.11 eV wider.", "Without a U, the gap in r²SCAN of a compound with moments on an open d shell can be several times too narrow."]}, "run_times": {"this_property": ["HSE06 single point with band energies (20 atoms, 18 k-points, bands at 11 k-points, spin-polarised): 2.4 min on 16 vCPUs (Intel Xeon).", "r²SCAN single point with independent-particle optics (20 atoms, 80 k-points, 40-point k-mesh for the optics, 212 bands, k·p interpolation between the k-points, spin-polarised): 84 s on 16 vCPUs (Intel Xeon).", "r²SCAN single point with independent-particle optics (20 atoms, 80 k-points, 1 k-point for the optics, 70 empty bands, spin-polarised): 54 s on 16 vCPUs (Intel Xeon).", "Together these used 75 vCPU-minutes."]}}